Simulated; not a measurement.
{"material": "amorphous Be₀.₉Mg₀.₁O₁ on 4H-SiC", "family": "amorphous insulators on GaN and silicon carbide", "design": {"channel": "4H-SiC", "host": "Be", "guest": "Mg", "share": 0.1, "nitrogen": 0}, "what": "one periodic stack of amorphous Be₀.₉Mg₀.₁O₁ and 4H-SiC(0001), with two interfaces", "formula": "Be63Mg7C120H24O82Si120", "method": "Quenched from the melt with the learned potential PET-MAD, and partly relaxed in r²SCAN with the channel's inner planes held. The barriers use this stack's line-up, HSE06 edges for the channel, and dielectric-dependent PBE0 edges for the vibrating glass. The channel is two mirrored halves, whose backs are capped with hydrogen and face each other across a gap.", "check_against_measurements": {"summary": "Barriers for holes were compared with 18 photoemission values from three groups, mostly of simple oxides on GaN. A change of insulator within one group's values was 0.63 eV off, against 1.03 eV for predicting no change, but among the metal oxides alone it was hardly better than predicting no change. Barriers for electrons failed the same check (1.6 eV off, no better than no change), and oxynitrides, the interface's own dipole and the other properties are unchecked.", "properties": {"barrier for holes": {"bar": "missed, with an error in a change of 0.63 eV, where 0.5 was allowed and predicting no change gives 1.03", "least_change_taken_as_resolved": "0.65 eV"}}, "failed": {"barrier for electrons": "an error in a change of 1.63 eV, against a bar of 0.50 and 1.60 for predicting no change"}}, "known_limit": "Against 12 measured cases on GaN and SiC, ten of this method's conduction edges were within about 0.8 eV, as often high as low. MgO's was about 3 eV too low, and that of an oxide of Al and Ti 1.5 eV too high. So a change in the barrier for electrons between insulators was no better than predicting none.", "caveats": ["By our own rule, a cell is partly crystallised if its cations' strongest Bragg peak is over half a perfect crystal's. Glassy ones have 0.15 to 0.4 of it, and some lie between.", "The hybrid's gaps of these glasses can miss those of real films by about 2 eV either way. Silica's is 9.9 eV against a measured 8.9 (Afanas'ev and Stesmans, 2000), and MgO's barriers on GaN are 2.3 eV for holes and 0.1 for electrons, against a measured 1.2 and 2.8 (Supardan and colleagues, 2019)."], "quench_ps": 14.7, "partly_crystallised": false, "strongest_bragg_peak_of_the_cations": 0.177, "barriers_ev": {"electrons": 1.857, "holes": 2.925}, "r2scan_gap_at_one_k_point_ev": 3.021, "largest_force_left_ev_angstrom": 0.083, "structure_from_learned_potential": {"lattice_angstrom": [[9.228, 5.328, 0.0], [-9.228, 5.328, 0.0], [0.0, 0.0, 45.257]], "sites_fractional": [["Si", 0.998, 0.5021, 0.6068], ["Si", 0.1597, 0.8357, 0.6066], ["Si", 0.0016, 0.0108, 0.6073], ["Si", 0.1756, 0.3469, 0.6068], ["Si", 0.3389, 0.681, 0.6074], ["Si", 0.3396, 0.1707, 0.6057], ["Si", 0.5039, 0.505, 0.6033], ["Si", 0.6662, 0.8381, 0.6055], ["Si", 0.5001, 0.0042, 0.6044], ["Si", 0.6687, 0.3361, 0.6032], ["Si", 0.8308, 0.6684, 0.6044], ["Si", 0.8372, 0.1726, 0.6066], ["C", 0.165, 0.67, 0.5935], ["C", 0.3299, 0.0001, 0.5918], ["C", 0.1722, 0.1752, 0.5933], ["C", 0.3382, 0.5106, 0.5921], ["C", 0.5022, 0.84, 0.5908], ["C", 0.5021, 0.336, 0.5905], ["C", 0.6681, 0.6715, 0.5909], ["C", 0.8354, 0.0062, 0.5925], ["C", 0.6695, 0.1697, 0.5914], ["C", 0.8347, 0.5033, 0.5908], ["C", 0.9969, 0.8394, 0.5923], ["C", 0.0047, 0.3388, 0.5927], ["Si", 0.1662, 0.6671, 0.5508], ["Si", 0.332, 0.9993, 0.55], ["Si", 0.1676, 0.1682, 0.5506], ["Si", 0.3338, 0.5021, 0.5502], ["Si", 0.5001, 0.8342, 0.5498], ["Si", 0.4999, 0.3332, 0.5493], ["Si", 0.667, 0.6677, 0.5495], ["Si", 0.8338, 0.0012, 0.5504], ["Si", 0.6674, 0.1667, 0.5497], ["Si", 0.834, 0.5006, 0.5495], ["Si", 0.9994, 0.8347, 0.5502], ["Si", 0.0011, 0.3344, 0.5504], ["C", 0.1667, 0.5, 0.5361], ["C", 0.3333, 0.8333, 0.5361], ["C", 0.1667, 1.0, 0.5361], ["C", 0.3333, 0.3333, 0.5361], ["C", 0.5, 0.6667, 0.5361], ["C", 0.5, 0.1667, 0.5361], ["C", 0.6667, 0.5, 0.5361], ["C", 0.8333, 0.8333, 0.5361], ["C", 0.6667, 1.0, 0.5361], ["C", 0.8333, 0.3333, 0.5361], ["C", 0.0, 0.6667, 0.5361], ["C", 0.0, 0.1667, 0.5361], ["Si", 0.1667, 0.5, 0.4943], ["Si", 0.3333, 0.8333, 0.4943], ["Si", 0.1667, 1.0, 0.4943], ["Si", 0.3333, 0.3333, 0.4943], ["Si", 0.5, 0.6667, 0.4943], ["Si", 0.5, 0.1667, 0.4943], ["Si", 0.6667, 0.5, 0.4943], ["Si", 0.8333, 0.8333, 0.4943], ["Si", 0.6667, 1.0, 0.4943], ["Si", 0.8333, 0.3333, 0.4943], ["Si", 0.0, 0.6667, 0.4943], ["Si", 0.0, 0.1667, 0.4943], ["C", 0.1667, 0.6667, 0.4803], ["C", 0.3333, 0.0, 0.4803], ["C", 0.1667, 0.1667, 0.4803], ["C", 0.3333, 0.5, 0.4803], ["C", 0.5, 0.8333, 0.4803], ["C", 0.5, 0.3333, 0.4803], ["C", 0.6667, 0.6667, 0.4803], ["C", 0.8333, 0.0, 0.4803], ["C", 0.6667, 0.1667, 0.4803], ["C", 0.8333, 0.5, 0.4803], ["C", 0.0, 0.8333, 0.4803], ["C", 0.0, 0.3333, 0.4803], ["Si", 0.1667, 0.6667, 0.4386], ["Si", 0.3333, 0.0, 0.4386], ["Si", 0.1667, 0.1667, 0.4386], ["Si", 0.3333, 0.5, 0.4386], ["Si", 0.5, 0.8333, 0.4386], ["Si", 0.5, 0.3333, 0.4386], ["Si", 0.6667, 0.6667, 0.4386], ["Si", 0.8333, 0.0, 0.4386], ["Si", 0.6667, 0.1667, 0.4386], ["Si", 0.8333, 0.5, 0.4386], ["Si", 0.0, 0.8333, 0.4386], ["Si", 0.0, 0.3333, 0.4386], ["C", 1.0, 0.5, 0.4248], ["C", 0.1667, 0.8333, 0.4248], ["C", 0.0, 0.0, 0.4248], ["C", 0.1667, 0.3333, 0.4248], ["C", 0.3333, 0.6667, 0.4248], ["C", 0.3333, 0.1667, 0.4248], ["C", 0.5, 0.5, 0.4248], ["C", 0.6667, 0.8333, 0.4248], ["C", 0.5, 1.0, 0.4248], ["C", 0.6667, 0.3333, 0.4248], ["C", 0.8333, 0.6667, 0.4248], ["C", 0.8333, 0.1667, 0.4248], ["Si", 1.0, 0.5, 0.383], ["Si", 0.1667, 0.8333, 0.383], ["Si", 0.0, 0.0, 0.383], ["Si", 0.1667, 0.3333, 0.383], ["Si", 0.3333, 0.6667, 0.383], ["Si", 0.3333, 0.1667, 0.383], ["Si", 0.5, 0.5, 0.383], ["Si", 0.6667, 0.8333, 0.383], ["Si", 0.5, 1.0, 0.383], ["Si", 0.6667, 0.3333, 0.383], ["Si", 0.8333, 0.6667, 0.383], ["Si", 0.8333, 0.1667, 0.383], ["C", 0.1667, 0.6667, 0.3691], ["C", 0.3333, 0.0, 0.3691], ["C", 0.1667, 0.1667, 0.3691], ["C", 0.3333, 0.5, 0.3691], ["C", 0.5, 0.8333, 0.3691], ["C", 0.5, 0.3333, 0.3691], ["C", 0.6667, 0.6667, 0.3691], ["C", 0.8333, 0.0, 0.3691], ["C", 0.6667, 0.1667, 0.3691], ["C", 0.8333, 0.5, 0.3691], ["C", 0.0, 0.8333, 0.3691], ["C", 0.0, 0.3333, 0.3691], ["H", 0.1667, 0.6667, 0.3454], ["H", 0.3333, 0.0, 0.3454], ["H", 0.1667, 0.1667, 0.3454], ["H", 0.3333, 0.5, 0.3454], ["H", 0.5, 0.8333, 0.3454], ["H", 0.5, 0.3333, 0.3454], ["H", 0.6667, 0.6667, 0.3454], ["H", 0.8333, 0.0, 0.3454], ["H", 0.6667, 0.1667, 0.3454], ["H", 0.8333, 0.5, 0.3454], ["H", 0.0, 0.8333, 0.3454], ["H", 0.0, 0.3333, 0.3454], ["Si", 0.9923, 0.4894, 0.9989], ["Si", 0.1634, 0.8341, 0.9999], ["Si", 0.9957, 0.9962, 0.0013], ["Si", 0.1674, 0.3373, 0.0007], ["Si", 0.3397, 0.6647, 0.0006], ["Si", 0.3363, 0.1653, 0.0005], ["Si", 0.4962, 0.4927, 0.0008], ["Si", 0.6667, 0.8368, 0.9988], ["Si", 0.497, 0.9915, 0.9995], ["Si", 0.6637, 0.3322, 0.9999], ["Si", 0.8355, 0.6659, 0.0003], ["Si", 0.8386, 0.1638, 0.9998], ["C", 0.165, 0.6629, 0.0108], ["C", 0.333, 0.997, 0.014], ["C", 0.1668, 0.1662, 0.0125], ["C", 0.3341, 0.498, 0.0154], ["C", 0.5012, 0.8318, 0.0149], ["C", 0.5003, 0.3307, 0.0151], ["C", 0.6655, 0.6657, 0.0118], ["C", 0.8317, 0.9976, 0.0149], ["C", 0.6669, 0.1639, 0.0115], ["C", 0.8317, 0.4974, 0.0138], ["C", 0.9989, 0.8317, 0.0153], ["C", 0.9994, 0.3311, 0.0148], ["Si", 0.1661, 0.6658, 0.0546], ["Si", 0.3333, 0.9994, 0.0556], ["Si", 0.1667, 0.1668, 0.0553], ["Si", 0.3335, 0.4997, 0.0562], ["Si", 0.5006, 0.8332, 0.0559], ["Si", 0.5002, 0.333, 0.0562], ["Si", 0.6664, 0.6669, 0.0549], ["Si", 0.8326, 0.9994, 0.056], ["Si", 0.6667, 0.1661, 0.0548], ["Si", 0.8332, 0.4995, 0.0556], ["Si", 0.9998, 0.833, 0.0562], ["Si", 0.9998, 0.333, 0.0559], ["C", 0.1667, 0.5, 0.0694], ["C", 0.3333, 0.8333, 0.0694], ["C", 0.1667, 1.0, 0.0694], ["C", 0.3333, 0.3333, 0.0694], ["C", 0.5, 0.6667, 0.0694], ["C", 0.5, 0.1667, 0.0694], ["C", 0.6667, 0.5, 0.0694], ["C", 0.8333, 0.8333, 0.0694], ["C", 0.6667, 1.0, 0.0694], ["C", 0.8333, 0.3333, 0.0694], ["C", 0.0, 0.6667, 0.0694], ["C", 0.0, 0.1667, 0.0694], ["Si", 0.1667, 0.5, 0.1113], ["Si", 0.3333, 0.8333, 0.1113], ["Si", 0.1667, 1.0, 0.1113], ["Si", 0.3333, 0.3333, 0.1113], ["Si", 0.5, 0.6667, 0.1113], ["Si", 0.5, 0.1667, 0.1113], ["Si", 0.6667, 0.5, 0.1113], ["Si", 0.8333, 0.8333, 0.1113], ["Si", 0.6667, 1.0, 0.1113], ["Si", 0.8333, 0.3333, 0.1113], ["Si", 0.0, 0.6667, 0.1113], ["Si", 0.0, 0.1667, 0.1113], ["C", 0.1667, 0.6667, 0.1252], ["C", 0.3333, 0.0, 0.1252], ["C", 0.1667, 0.1667, 0.1252], ["C", 0.3333, 0.5, 0.1252], ["C", 0.5, 0.8333, 0.1252], ["C", 0.5, 0.3333, 0.1252], ["C", 0.6667, 0.6667, 0.1252], ["C", 0.8333, 0.0, 0.1252], ["C", 0.6667, 0.1667, 0.1252], ["C", 0.8333, 0.5, 0.1252], ["C", 0.0, 0.8333, 0.1252], ["C", 0.0, 0.3333, 0.1252], ["Si", 0.1667, 0.6667, 0.1669], ["Si", 0.3333, 0.0, 0.1669], ["Si", 0.1667, 0.1667, 0.1669], ["Si", 0.3333, 0.5, 0.1669], ["Si", 0.5, 0.8333, 0.1669], ["Si", 0.5, 0.3333, 0.1669], ["Si", 0.6667, 0.6667, 0.1669], ["Si", 0.8333, 0.0, 0.1669], ["Si", 0.6667, 0.1667, 0.1669], ["Si", 0.8333, 0.5, 0.1669], ["Si", 0.0, 0.8333, 0.1669], ["Si", 0.0, 0.3333, 0.1669], ["C", 1.0, 0.5, 0.1807], ["C", 0.1667, 0.8333, 0.1807], ["C", 0.0, 0.0, 0.1807], ["C", 0.1667, 0.3333, 0.1807], ["C", 0.3333, 0.6667, 0.1807], ["C", 0.3333, 0.1667, 0.1807], ["C", 0.5, 0.5, 0.1807], ["C", 0.6667, 0.8333, 0.1807], ["C", 0.5, 1.0, 0.1807], ["C", 0.6667, 0.3333, 0.1807], ["C", 0.8333, 0.6667, 0.1807], ["C", 0.8333, 0.1667, 0.1807], ["Si", 1.0, 0.5, 0.2225], ["Si", 0.1667, 0.8333, 0.2225], ["Si", 0.0, 0.0, 0.2225], ["Si", 0.1667, 0.3333, 0.2225], ["Si", 0.3333, 0.6667, 0.2225], ["Si", 0.3333, 0.1667, 0.2225], ["Si", 0.5, 0.5, 0.2225], ["Si", 0.6667, 0.8333, 0.2225], ["Si", 0.5, 1.0, 0.2225], ["Si", 0.6667, 0.3333, 0.2225], ["Si", 0.8333, 0.6667, 0.2225], ["Si", 0.8333, 0.1667, 0.2225], ["C", 0.1667, 0.6667, 0.2365], ["C", 0.3333, 0.0, 0.2365], ["C", 0.1667, 0.1667, 0.2365], ["C", 0.3333, 0.5, 0.2365], ["C", 0.5, 0.8333, 0.2365], ["C", 0.5, 0.3333, 0.2365], ["C", 0.6667, 0.6667, 0.2365], ["C", 0.8333, 0.0, 0.2365], ["C", 0.6667, 0.1667, 0.2365], ["C", 0.8333, 0.5, 0.2365], ["C", 0.0, 0.8333, 0.2365], ["C", 0.0, 0.3333, 0.2365], ["H", 0.1667, 0.6667, 0.2601], ["H", 0.3333, 0.0, 0.2601], ["H", 0.1667, 0.1667, 0.2601], ["H", 0.3333, 0.5, 0.2601], ["H", 0.5, 0.8333, 0.2601], ["H", 0.5, 0.3333, 0.2601], ["H", 0.6667, 0.6667, 0.2601], ["H", 0.8333, 0.0, 0.2601], ["H", 0.6667, 0.1667, 0.2601], ["H", 0.8333, 0.5, 0.2601], ["H", 0.0, 0.8333, 0.2601], ["H", 0.0, 0.3333, 0.2601], ["O", 0.3766, 0.6619, 0.9653], ["Be", 0.5587, 0.8281, 0.7681], ["Be", 0.1449, 0.6872, 0.7591], ["O", 0.4047, 0.5119, 0.7735], ["O", 0.3502, 0.5058, 0.9187], ["O", 0.6128, 0.7297, 0.6957], ["Be", 0.8019, 0.0461, 0.7152], ["Be", 0.7048, 0.6947, 0.7172], ["O", 0.519, 0.9119, 0.7904], ["O", 0.703, 0.5351, 0.7772], ["Be", 0.5066, 0.1665, 0.656], ["O", 0.9619, 0.2706, 0.7995], ["O", 0.9541, 0.4444, 0.9632], ["Be", 0.6033, 0.4097, 0.7496], ["Be", 0.9522, 0.9355, 0.7387], ["Be", 0.8141, 0.4358, 0.948], ["Be", 0.5192, 0.4881, 0.7018], ["Be", 0.3979, 0.4086, 0.8989], ["Be", 0.5096, 0.7812, 0.7091], ["O", 0.8669, 0.784, 0.7244], ["Mg", 0.8353, 0.7913, 0.8065], ["O", 0.8708, 0.0135, 0.915], ["O", 0.239, 0.8364, 0.7741], ["O", 0.3471, 0.7411, 0.8505], ["Be", 0.4944, 0.8237, 0.948], ["Be", 0.9496, 0.698, 0.7193], ["O", 0.496, 0.8959, 0.6907], ["Be", 0.3549, 0.4234, 0.8044], ["Be", 0.9022, 0.1575, 0.9002], ["O", 0.1979, 0.2641, 0.7374], ["O", 0.9179, 0.0594, 0.7377], ["O", 0.6559, 0.8337, 0.6405], ["O", 0.4759, 0.9576, 0.9637], ["O", 0.4663, 0.4594, 0.9649], ["Be", 0.9755, 0.7061, 0.6572], ["O", 0.4455, 0.2877, 0.7585], ["Be", 0.183, 0.6381, 0.8603], ["Be", 0.366, 0.4277, 0.6569], ["O", 0.5034, 0.3815, 0.8159], ["Be", 0.3905, 0.9432, 0.7886], ["O", 0.0984, 0.984, 0.7565], ["Be", 0.3481, 0.6041, 0.756], ["Be", 0.1346, 0.3884, 0.6754], ["O", 0.7644, 0.5977, 0.8346], ["Be", 0.3239, 0.334, 0.7613], ["Be", 0.9111, 0.107, 0.8452], ["O", 0.3589, 0.4084, 0.6901], ["O", 0.6583, 0.3498, 0.9633], ["Be", 0.0065, 0.3168, 0.9493], ["Mg", 0.0461, 0.1434, 0.7995], ["O", 0.3543, 0.1893, 0.8584], ["Mg", 0.1786, 0.0227, 0.6636], ["Be", 0.3284, 0.0646, 0.8352], ["O", 0.309, 0.4835, 0.8313], ["O", 0.8634, 0.6795, 0.9646], ["Be", 0.4101, 0.6452, 0.8418], ["Be", 0.8664, 0.6606, 0.9299], ["O", 0.3589, 0.1669, 0.642], ["Be", 0.6979, 0.8518, 0.6724], ["Be", 0.001, 0.8489, 0.9531], ["Be", 0.6632, 0.4974, 0.6536], ["O", 0.4388, 0.7967, 0.9147], ["Be", 0.6301, 0.6063, 0.8509], ["O", 0.609, 0.2186, 0.8801], ["O", 0.1921, 0.5721, 0.7531], ["Be", 0.9571, 0.351, 0.7718], ["Be", 0.8398, 0.5087, 0.7611], ["O", 0.5127, 0.4931, 0.6397], ["O", 0.8202, 0.6453, 0.6411], ["Mg", 0.6455, 0.8818, 0.8169], ["O", 0.6385, 0.4695, 0.6863], ["O", 0.9828, 0.6624, 0.6885], ["O", 0.1017, 0.0287, 0.886], ["O", 0.243, 0.3314, 0.8816], ["O", 0.0129, 0.0356, 0.6435], ["O", 0.1713, 0.371, 0.965], ["Be", 0.5757, 0.0619, 0.7008], ["O", 0.7252, 0.3812, 0.7353], ["Be", 0.839, 0.0, 0.9494], ["O", 0.1257, 0.8319, 0.6429], ["O", 0.6706, 0.8678, 0.9626], ["O", 0.8331, 0.3645, 0.6886], ["O", 0.0369, 0.842, 0.8076], ["O", 0.8854, 0.4353, 0.7851], ["Be", 0.888, 0.3528, 0.8127], ["O", 0.5381, 0.474, 0.8715], ["O", 0.0144, 0.3025, 0.9152], ["O", 0.8504, 0.1937, 0.643], ["Be", 0.1044, 0.8003, 0.8331], ["O", 0.5893, 0.5496, 0.7333], ["O", 0.5512, 0.1832, 0.6886], ["O", 0.4656, 0.7452, 0.7415], ["O", 0.0838, 0.1966, 0.8436], ["O", 0.8724, 0.1618, 0.964], ["O", 0.9585, 0.8136, 0.9193], ["Be", 0.8063, 0.2878, 0.7225], ["O", 0.0635, 0.234, 0.6896], ["Be", 0.1781, 0.1712, 0.869], ["Mg", 0.3329, 0.9947, 0.9443], ["O", 0.2168, 0.1015, 0.7021], ["Be", 0.4628, 0.3464, 0.8485], ["Be", 0.4502, 0.8627, 0.658], ["Be", 0.6735, 0.3515, 0.6987], ["Be", 0.9875, 0.5173, 0.6817], ["Be", 0.2001, 0.1081, 0.735], ["O", 0.9702, 0.4861, 0.6429], ["Mg", 0.6546, 0.4097, 0.8951], ["Be", 0.6642, 0.4877, 0.8089], ["O", 0.2588, 0.259, 0.7937], ["Be", 0.0325, 0.2198, 0.7279], ["O", 0.668, 0.332, 0.6401], ["O", 0.6622, 0.769, 0.78], ["O", 0.354, 0.7146, 0.6425], ["Be", 0.4028, 0.2313, 0.7915], ["O", 0.5776, 0.7078, 0.8413], ["Be", 0.2272, 0.256, 0.7015], ["Mg", 0.409, 0.8912, 0.8812], ["O", 0.4608, 0.3084, 0.9146], ["O", 0.1509, 0.8578, 0.9641], ["Be", 0.209, 0.9759, 0.8816], ["Be", 0.1277, 0.8899, 0.779], ["Be", 0.7512, 0.2433, 0.8646], ["O", 0.8178, 0.5109, 0.9187], ["Be", 0.9676, 0.9504, 0.9059], ["O", 0.8287, 0.1504, 0.8685], ["Be", 0.4788, 0.3225, 0.9497], ["O", 0.989, 0.6417, 0.7472], ["O", 0.3851, 0.0807, 0.8039], ["O", 0.2334, 0.9198, 0.8515], ["O", 0.2079, 0.3795, 0.6434], ["Be", 0.5892, 0.6053, 0.7666], ["O", 0.709, 0.1152, 0.7214], ["O", 0.4947, 0.013, 0.6408], ["Be", 0.4475, 0.1767, 0.8909], ["O", 0.9701, 0.9723, 0.9654], ["Be", 0.8855, 0.5434, 0.8419], ["O", 0.3621, 0.1722, 0.9647], ["Be", 0.8244, 0.3254, 0.655], ["Be", 0.9405, 0.1092, 0.6663], ["Be", 0.2007, 0.3574, 0.8498], ["O", 0.8154, 0.9933, 0.6847], ["Be", 0.0993, 0.4829, 0.7266], ["O", 0.192, 0.5574, 0.8879], ["Be", 0.3433, 0.5, 0.9529], ["Be", 0.1681, 0.4082, 0.9016], ["O", 0.8262, 0.3757, 0.8424], ["O", 0.8544, 0.9816, 0.8221], ["Be", 0.3373, 0.6377, 0.9068], ["O", 0.0492, 0.6459, 0.8462], ["O", 0.343, 0.0135, 0.9018], ["O", 0.9693, 0.3308, 0.7376], ["O", 0.1218, 0.5044, 0.6931]]}, "structure_after_r2scan": {"lattice_angstrom": [[9.228, 5.328, 0.0], [-9.228, 5.328, 0.0], [0.0, 0.0, 45.257]], "sites_fractional": [["Si", 0.9981, 0.5003, 0.6064], ["Si", 0.1596, 0.8332, 0.6062], ["Si", 0.0009, 0.0084, 0.6068], ["Si", 0.175, 0.344, 0.6065], ["Si", 0.3382, 0.6796, 0.6073], ["Si", 0.3389, 0.169, 0.6055], ["Si", 0.5036, 0.5033, 0.6035], ["Si", 0.6658, 0.8358, 0.6053], ["Si", 0.5, 0.0028, 0.6043], ["Si", 0.6682, 0.3345, 0.6031], ["Si", 0.8308, 0.6668, 0.6043], ["Si", 0.8368, 0.1707, 0.6063], ["C", 0.1648, 0.6683, 0.5932], ["C", 0.3299, 0.9987, 0.5917], ["C", 0.1716, 0.1732, 0.5931], ["C", 0.3379, 0.5091, 0.5924], ["C", 0.5021, 0.8387, 0.5908], ["C", 0.5016, 0.3348, 0.5905], ["C", 0.6677, 0.6696, 0.5909], ["C", 0.8346, 0.0041, 0.5923], ["C", 0.6692, 0.1685, 0.5913], ["C", 0.8346, 0.5019, 0.5907], ["C", 0.9969, 0.8377, 0.5921], ["C", 0.0046, 0.3372, 0.5926], ["Si", 0.1662, 0.6667, 0.5507], ["Si", 0.332, 0.999, 0.55], ["Si", 0.1676, 0.1679, 0.5505], ["Si", 0.334, 0.502, 0.5502], ["Si", 0.5001, 0.8341, 0.5498], ["Si", 0.4999, 0.333, 0.5493], ["Si", 0.6669, 0.6672, 0.5495], ["Si", 0.8336, 0.0008, 0.5503], ["Si", 0.6674, 0.1664, 0.5497], ["Si", 0.8338, 0.5003, 0.5495], ["Si", 0.9992, 0.8343, 0.5502], ["Si", 0.0012, 0.3341, 0.5504], ["C", 0.1667, 0.5, 0.5361], ["C", 0.3333, 0.8333, 0.5361], ["C", 0.1667, 1.0, 0.5361], ["C", 0.3333, 0.3333, 0.5361], ["C", 0.5, 0.6667, 0.5361], ["C", 0.5, 0.1667, 0.5361], ["C", 0.6667, 0.5, 0.5361], ["C", 0.8333, 0.8333, 0.5361], ["C", 0.6667, 1.0, 0.5361], ["C", 0.8333, 0.3333, 0.5361], ["C", 0.0, 0.6667, 0.5361], ["C", 0.0, 0.1667, 0.5361], ["Si", 0.1667, 0.5, 0.4943], ["Si", 0.3333, 0.8333, 0.4943], ["Si", 0.1667, 1.0, 0.4943], ["Si", 0.3333, 0.3333, 0.4943], ["Si", 0.5, 0.6667, 0.4943], ["Si", 0.5, 0.1667, 0.4943], ["Si", 0.6667, 0.5, 0.4943], ["Si", 0.8333, 0.8333, 0.4943], ["Si", 0.6667, 1.0, 0.4943], ["Si", 0.8333, 0.3333, 0.4943], ["Si", 0.0, 0.6667, 0.4943], ["Si", 0.0, 0.1667, 0.4943], ["C", 0.1667, 0.6667, 0.4803], ["C", 0.3333, 0.0, 0.4803], ["C", 0.1667, 0.1667, 0.4803], ["C", 0.3333, 0.5, 0.4803], ["C", 0.5, 0.8333, 0.4803], ["C", 0.5, 0.3333, 0.4803], ["C", 0.6667, 0.6667, 0.4803], ["C", 0.8333, 0.0, 0.4803], ["C", 0.6667, 0.1667, 0.4803], ["C", 0.8333, 0.5, 0.4803], ["C", 0.0, 0.8333, 0.4803], ["C", 0.0, 0.3333, 0.4803], ["Si", 0.1667, 0.6667, 0.4386], ["Si", 0.3333, 0.0, 0.4386], ["Si", 0.1667, 0.1667, 0.4386], ["Si", 0.3333, 0.5, 0.4386], ["Si", 0.5, 0.8333, 0.4386], ["Si", 0.5, 0.3333, 0.4386], ["Si", 0.6667, 0.6667, 0.4386], ["Si", 0.8333, 0.0, 0.4386], ["Si", 0.6667, 0.1667, 0.4386], ["Si", 0.8333, 0.5, 0.4386], ["Si", 0.0, 0.8333, 0.4386], ["Si", 0.0, 0.3333, 0.4386], ["C", 1.0, 0.5, 0.4248], ["C", 0.1667, 0.8333, 0.4248], ["C", 0.0, 0.0, 0.4248], ["C", 0.1667, 0.3333, 0.4248], ["C", 0.3333, 0.6667, 0.4248], ["C", 0.3333, 0.1667, 0.4248], ["C", 0.5, 0.5, 0.4248], ["C", 0.6667, 0.8333, 0.4248], ["C", 0.5, 1.0, 0.4248], ["C", 0.6667, 0.3333, 0.4248], ["C", 0.8333, 0.6667, 0.4248], ["C", 0.8333, 0.1667, 0.4248], ["Si", 1.0, 0.5, 0.383], ["Si", 0.1667, 0.8333, 0.383], ["Si", 0.0, 0.0, 0.383], ["Si", 0.1667, 0.3333, 0.383], ["Si", 0.3333, 0.6667, 0.383], ["Si", 0.3333, 0.1667, 0.383], ["Si", 0.5, 0.5, 0.383], ["Si", 0.6667, 0.8333, 0.383], ["Si", 0.5, 1.0, 0.383], ["Si", 0.6667, 0.3333, 0.383], ["Si", 0.8333, 0.6667, 0.383], ["Si", 0.8333, 0.1667, 0.383], ["C", 0.1667, 0.6667, 0.3691], ["C", 0.3333, 0.0, 0.3691], ["C", 0.1667, 0.1667, 0.3691], ["C", 0.3333, 0.5, 0.3691], ["C", 0.5, 0.8333, 0.3691], ["C", 0.5, 0.3333, 0.3691], ["C", 0.6667, 0.6667, 0.3691], ["C", 0.8333, 0.0, 0.3691], ["C", 0.6667, 0.1667, 0.3691], ["C", 0.8333, 0.5, 0.3691], ["C", 0.0, 0.8333, 0.3691], ["C", 0.0, 0.3333, 0.3691], ["H", 0.1667, 0.6667, 0.3454], ["H", 0.3333, 0.0, 0.3454], ["H", 0.1667, 0.1667, 0.3454], ["H", 0.3333, 0.5, 0.3454], ["H", 0.5, 0.8333, 0.3454], ["H", 0.5, 0.3333, 0.3454], ["H", 0.6667, 0.6667, 0.3454], ["H", 0.8333, 0.0, 0.3454], ["H", 0.6667, 0.1667, 0.3454], ["H", 0.8333, 0.5, 0.3454], ["H", 0.0, 0.8333, 0.3454], ["H", 0.0, 0.3333, 0.3454], ["Si", 0.9911, 0.488, 0.9989], ["Si", 0.1617, 0.8322, 0.9999], ["Si", 0.9943, 0.9944, 0.0012], ["Si", 0.1656, 0.3352, 0.0006], ["Si", 0.3377, 0.6628, 0.0003], ["Si", 0.3346, 0.1635, 0.0006], ["Si", 0.4947, 0.4911, 0.0007], ["Si", 0.6652, 0.8348, 0.9989], ["Si", 0.4954, 0.9896, 0.9994], ["Si", 0.6621, 0.3303, 0.9999], ["Si", 0.8339, 0.6637, 0.0005], ["Si", 0.8369, 0.1624, 0.9998], ["C", 0.1637, 0.6614, 0.0107], ["C", 0.3317, 0.9955, 0.0139], ["C", 0.1653, 0.1646, 0.0124], ["C", 0.3326, 0.4966, 0.0152], ["C", 0.4995, 0.8298, 0.0148], ["C", 0.4988, 0.3293, 0.0151], ["C", 0.6643, 0.6638, 0.0117], ["C", 0.8306, 0.9963, 0.0149], ["C", 0.6654, 0.1622, 0.0114], ["C", 0.8304, 0.4958, 0.0138], ["C", 0.9974, 0.83, 0.0152], ["C", 0.9981, 0.3297, 0.0147], ["Si", 0.1659, 0.6655, 0.0546], ["Si", 0.3331, 0.9991, 0.0555], ["Si", 0.1664, 0.1665, 0.0552], ["Si", 0.3333, 0.4994, 0.0561], ["Si", 0.5002, 0.8328, 0.0558], ["Si", 0.5, 0.3327, 0.0561], ["Si", 0.6661, 0.6665, 0.0549], ["Si", 0.8324, 0.9992, 0.0559], ["Si", 0.6664, 0.1657, 0.0547], ["Si", 0.8329, 0.4992, 0.0555], ["Si", 0.9996, 0.8328, 0.0561], ["Si", 0.9996, 0.3327, 0.0559], ["C", 0.1667, 0.5, 0.0694], ["C", 0.3333, 0.8333, 0.0694], ["C", 0.1667, 1.0, 0.0694], ["C", 0.3333, 0.3333, 0.0694], ["C", 0.5, 0.6667, 0.0694], ["C", 0.5, 0.1667, 0.0694], ["C", 0.6667, 0.5, 0.0694], ["C", 0.8333, 0.8333, 0.0694], ["C", 0.6667, 1.0, 0.0694], ["C", 0.8333, 0.3333, 0.0694], ["C", 0.0, 0.6667, 0.0694], ["C", 0.0, 0.1667, 0.0694], ["Si", 0.1667, 0.5, 0.1113], ["Si", 0.3333, 0.8333, 0.1113], ["Si", 0.1667, 1.0, 0.1113], ["Si", 0.3333, 0.3333, 0.1113], ["Si", 0.5, 0.6667, 0.1113], ["Si", 0.5, 0.1667, 0.1113], ["Si", 0.6667, 0.5, 0.1113], ["Si", 0.8333, 0.8333, 0.1113], ["Si", 0.6667, 1.0, 0.1113], ["Si", 0.8333, 0.3333, 0.1113], ["Si", 0.0, 0.6667, 0.1113], ["Si", 0.0, 0.1667, 0.1113], ["C", 0.1667, 0.6667, 0.1252], ["C", 0.3333, 0.0, 0.1252], ["C", 0.1667, 0.1667, 0.1252], ["C", 0.3333, 0.5, 0.1252], ["C", 0.5, 0.8333, 0.1252], ["C", 0.5, 0.3333, 0.1252], ["C", 0.6667, 0.6667, 0.1252], ["C", 0.8333, 0.0, 0.1252], ["C", 0.6667, 0.1667, 0.1252], ["C", 0.8333, 0.5, 0.1252], ["C", 0.0, 0.8333, 0.1252], ["C", 0.0, 0.3333, 0.1252], ["Si", 0.1667, 0.6667, 0.1669], ["Si", 0.3333, 0.0, 0.1669], ["Si", 0.1667, 0.1667, 0.1669], ["Si", 0.3333, 0.5, 0.1669], ["Si", 0.5, 0.8333, 0.1669], ["Si", 0.5, 0.3333, 0.1669], ["Si", 0.6667, 0.6667, 0.1669], ["Si", 0.8333, 0.0, 0.1669], ["Si", 0.6667, 0.1667, 0.1669], ["Si", 0.8333, 0.5, 0.1669], ["Si", 0.0, 0.8333, 0.1669], ["Si", 0.0, 0.3333, 0.1669], ["C", 1.0, 0.5, 0.1807], ["C", 0.1667, 0.8333, 0.1807], ["C", 0.0, 0.0, 0.1807], ["C", 0.1667, 0.3333, 0.1807], ["C", 0.3333, 0.6667, 0.1807], ["C", 0.3333, 0.1667, 0.1807], ["C", 0.5, 0.5, 0.1807], ["C", 0.6667, 0.8333, 0.1807], ["C", 0.5, 1.0, 0.1807], ["C", 0.6667, 0.3333, 0.1807], ["C", 0.8333, 0.6667, 0.1807], ["C", 0.8333, 0.1667, 0.1807], ["Si", 1.0, 0.5, 0.2225], ["Si", 0.1667, 0.8333, 0.2225], ["Si", 0.0, 0.0, 0.2225], ["Si", 0.1667, 0.3333, 0.2225], ["Si", 0.3333, 0.6667, 0.2225], ["Si", 0.3333, 0.1667, 0.2225], ["Si", 0.5, 0.5, 0.2225], ["Si", 0.6667, 0.8333, 0.2225], ["Si", 0.5, 1.0, 0.2225], ["Si", 0.6667, 0.3333, 0.2225], ["Si", 0.8333, 0.6667, 0.2225], ["Si", 0.8333, 0.1667, 0.2225], ["C", 0.1667, 0.6667, 0.2365], ["C", 0.3333, 0.0, 0.2365], ["C", 0.1667, 0.1667, 0.2365], ["C", 0.3333, 0.5, 0.2365], ["C", 0.5, 0.8333, 0.2365], ["C", 0.5, 0.3333, 0.2365], ["C", 0.6667, 0.6667, 0.2365], ["C", 0.8333, 0.0, 0.2365], ["C", 0.6667, 0.1667, 0.2365], ["C", 0.8333, 0.5, 0.2365], ["C", 0.0, 0.8333, 0.2365], ["C", 0.0, 0.3333, 0.2365], ["H", 0.1667, 0.6667, 0.2601], ["H", 0.3333, 0.0, 0.2601], ["H", 0.1667, 0.1667, 0.2601], ["H", 0.3333, 0.5, 0.2601], ["H", 0.5, 0.8333, 0.2601], ["H", 0.5, 0.3333, 0.2601], ["H", 0.6667, 0.6667, 0.2601], ["H", 0.8333, 0.0, 0.2601], ["H", 0.6667, 0.1667, 0.2601], ["H", 0.8333, 0.5, 0.2601], ["H", 0.0, 0.8333, 0.2601], ["H", 0.0, 0.3333, 0.2601], ["O", 0.3744, 0.6587, 0.965], ["Be", 0.5538, 0.8194, 0.7677], ["Be", 0.1391, 0.6757, 0.7584], ["O", 0.3948, 0.5029, 0.7728], ["O", 0.3476, 0.4995, 0.9184], ["O", 0.6097, 0.7287, 0.6958], ["Be", 0.7956, 0.0356, 0.7147], ["Be", 0.6965, 0.6816, 0.7157], ["O", 0.5132, 0.9018, 0.7903], ["O", 0.6987, 0.5266, 0.777], ["Be", 0.5073, 0.1658, 0.6556], ["O", 0.956, 0.257, 0.7987], ["O", 0.9518, 0.4419, 0.9632], ["Be", 0.6003, 0.4004, 0.7498], ["Be", 0.9419, 0.9201, 0.7381], ["Be", 0.8115, 0.4319, 0.9482], ["Be", 0.5133, 0.4677, 0.7021], ["Be", 0.392, 0.4006, 0.8983], ["Be", 0.5041, 0.7771, 0.7086], ["O", 0.8593, 0.7702, 0.7231], ["Mg", 0.8262, 0.775, 0.8063], ["O", 0.8663, 0.0091, 0.9152], ["O", 0.2315, 0.8227, 0.774], ["O", 0.3457, 0.7375, 0.8504], ["Be", 0.4938, 0.8207, 0.9483], ["Be", 0.9456, 0.6875, 0.7184], ["O", 0.4877, 0.8919, 0.6908], ["Be", 0.3161, 0.4174, 0.8016], ["Be", 0.8971, 0.1523, 0.9002], ["O", 0.1927, 0.2485, 0.7376], ["O", 0.9109, 0.0466, 0.7371], ["O", 0.6541, 0.8275, 0.6402], ["O", 0.4726, 0.954, 0.9636], ["O", 0.4635, 0.4561, 0.9648], ["Be", 0.9761, 0.7003, 0.6567], ["O", 0.4444, 0.2782, 0.7591], ["Be", 0.1811, 0.6332, 0.8603], ["Be", 0.3642, 0.4122, 0.6566], ["O", 0.5172, 0.3487, 0.8166], ["Be", 0.3822, 0.9299, 0.7887], ["O", 0.0867, 0.968, 0.7567], ["Be", 0.3433, 0.5971, 0.7547], ["Be", 0.1315, 0.3768, 0.6746], ["O", 0.7604, 0.5859, 0.8344], ["Be", 0.3207, 0.319, 0.7613], ["Be", 0.9042, 0.0941, 0.8454], ["O", 0.3568, 0.3877, 0.6897], ["O", 0.6558, 0.347, 0.9633], ["Be", 0.0041, 0.3133, 0.9493], ["Mg", 0.0392, 0.1278, 0.7995], ["O", 0.3432, 0.1764, 0.8584], ["Mg", 0.1771, 0.0158, 0.6629], ["Be", 0.3157, 0.0503, 0.8353], ["O", 0.2901, 0.4767, 0.8302], ["O", 0.8614, 0.6755, 0.9646], ["Be", 0.402, 0.6365, 0.841], ["Be", 0.8653, 0.6556, 0.9301], ["O", 0.3579, 0.1659, 0.6419], ["Be", 0.6957, 0.8461, 0.6719], ["Be", 0.9968, 0.8438, 0.9534], ["Be", 0.6644, 0.4966, 0.6535], ["O", 0.4414, 0.7922, 0.9146], ["Be", 0.6223, 0.5907, 0.8498], ["O", 0.6018, 0.2109, 0.8795], ["O", 0.1865, 0.5614, 0.752], ["Be", 0.9486, 0.336, 0.7711], ["Be", 0.8369, 0.499, 0.7604], ["O", 0.5123, 0.4887, 0.6399], ["O", 0.8205, 0.6433, 0.641], ["Mg", 0.6384, 0.8702, 0.8169], ["O", 0.6431, 0.4698, 0.6864], ["O", 0.9845, 0.6552, 0.6879], ["O", 0.0973, 0.0238, 0.8867], ["O", 0.2372, 0.3265, 0.881], ["O", 0.0121, 0.0313, 0.6431], ["O", 0.1688, 0.3683, 0.9648], ["Be", 0.5714, 0.0575, 0.7006], ["O", 0.7228, 0.3741, 0.7349], ["Be", 0.8358, 0.9969, 0.9497], ["O", 0.1252, 0.8273, 0.6425], ["O", 0.6684, 0.8658, 0.9627], ["O", 0.8331, 0.3587, 0.6883], ["O", 0.0286, 0.8284, 0.8075], ["O", 0.8803, 0.4233, 0.7845], ["Be", 0.883, 0.3403, 0.812], ["O", 0.5306, 0.4598, 0.8704], ["O", 0.0103, 0.2987, 0.9148], ["O", 0.8496, 0.1909, 0.6427], ["Be", 0.0959, 0.7876, 0.8331], ["O", 0.5806, 0.5383, 0.733], ["O", 0.5503, 0.1815, 0.6885], ["O", 0.4603, 0.7391, 0.741], ["O", 0.0769, 0.1848, 0.8434], ["O", 0.8709, 0.1595, 0.964], ["O", 0.9549, 0.8086, 0.9193], ["Be", 0.8039, 0.2789, 0.7216], ["O", 0.0623, 0.2241, 0.6895], ["Be", 0.1741, 0.1639, 0.869], ["Mg", 0.3297, 0.9913, 0.9448], ["O", 0.2074, 0.0839, 0.7022], ["Be", 0.4651, 0.3272, 0.848], ["Be", 0.4435, 0.8606, 0.6579], ["Be", 0.6756, 0.3483, 0.6981], ["Be", 0.9896, 0.5115, 0.6805], ["Be", 0.1877, 0.0895, 0.7349], ["O", 0.9699, 0.4832, 0.6427], ["Mg", 0.6497, 0.4023, 0.8953], ["Be", 0.6663, 0.47, 0.8086], ["O", 0.2551, 0.2547, 0.7942], ["Be", 0.0274, 0.2067, 0.7275], ["O", 0.6676, 0.3293, 0.6401], ["O", 0.6561, 0.7587, 0.7794], ["O", 0.3505, 0.7135, 0.6423], ["Be", 0.4092, 0.2239, 0.7927], ["O", 0.5676, 0.6904, 0.84], ["Be", 0.2222, 0.2404, 0.7015], ["Mg", 0.4085, 0.8856, 0.8817], ["O", 0.4552, 0.3017, 0.9144], ["O", 0.148, 0.855, 0.9641], ["Be", 0.2011, 0.9662, 0.8823], ["Be", 0.1192, 0.8751, 0.7789], ["Be", 0.7438, 0.2326, 0.864], ["O", 0.8141, 0.5057, 0.9187], ["Be", 0.9638, 0.9463, 0.9065], ["O", 0.8223, 0.1403, 0.8684], ["Be", 0.4747, 0.3189, 0.9499], ["O", 0.9838, 0.632, 0.7466], ["O", 0.3727, 0.0638, 0.804], ["O", 0.2205, 0.9072, 0.8521], ["O", 0.2075, 0.3719, 0.6433], ["Be", 0.5839, 0.5953, 0.7664], ["O", 0.7051, 0.1073, 0.7209], ["O", 0.4947, 0.0121, 0.6408], ["Be", 0.4405, 0.1677, 0.8914], ["O", 0.9666, 0.9682, 0.9653], ["Be", 0.8813, 0.5312, 0.8416], ["O", 0.3602, 0.169, 0.9647], ["Be", 0.8233, 0.3211, 0.6545], ["Be", 0.9392, 0.1014, 0.6656], ["Be", 0.1909, 0.3467, 0.8493], ["O", 0.8124, 0.9884, 0.6839], ["Be", 0.0945, 0.4702, 0.7257], ["O", 0.1908, 0.5569, 0.8887], ["Be", 0.3403, 0.4956, 0.9528], ["Be", 0.1636, 0.4048, 0.9013], ["O", 0.8216, 0.3635, 0.8415], ["O", 0.8472, 0.9679, 0.8224], ["Be", 0.3367, 0.6334, 0.9073], ["O", 0.045, 0.6333, 0.8456], ["O", 0.3375, 0.0049, 0.902], ["O", 0.9653, 0.3191, 0.737], ["O", 0.1205, 0.4934, 0.6925]]}, "definitions": "The barrier for holes is the channel's valence edge less the insulator's, and that for electrons is the insulator's conduction edge less the channel's. By our own rule, the glass's valence edge passes over one filled level for every 20 anions, which in oxides usually puts it 0.2 to 0.7 eV under the highest, and with nitrogen can put it further. Its conduction edge passes over up to as many empty levels that are spread over fewer than ten atoms.", "run_times": ["r²SCAN and HSE06 on the channel's crystal (8 atoms): 8 s on 16 vCPUs (Intel Xeon).", "melt, quench and vibrations of the glass with PET-MAD, 6 runs (150 atoms): 2,165 to 2,335 s each on 4 vCPUs (Intel Xeon).", "r²SCAN relaxation of the glass in the DFT code, 6 runs (150 atoms): 106 to 310 s each on 16 vCPUs (AMD EPYC, Intel Xeon).", "levels of the glass in the DFT code, once with HSE06 and twice with dielectric-dependent PBE0, 6 runs (150 atoms): 158 to 509 s each on 16 vCPUs (AMD EPYC, Intel Xeon).", "melt and quench of the insulator on the channel with PET-MAD, 10 runs (320 atoms): 1,686 to 2,667 s each on 16 vCPUs (AMD EPYC).", "r²SCAN relaxation of the stack in the DFT code, 10 runs (416 atoms): 156 to 467 s each on 16 vCPUs (AMD EPYC, Intel Xeon)."]}